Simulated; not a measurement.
{"formula": "Nb2Be17", "space_group": "R-3m", "property": "relaxed structure and formation energy", "method": {"name": "r²SCAN", "program": "dft", "known_error": "On alloys and other crystals with few anions or none in our tests, it missed measured formation enthalpies by 0.05 eV per atom and volumes by 1.5% on average. Its competing phases and elements may have used one too. Put on one zero, their energies agreed within 0.13 meV per atom in nine of ten, but about one magnetic run in fifty ended in another state."}, "notes": ["A learned potential took the relaxation's first steps, and DFT finished it. No distortion of lower symmetry was looked for, except any that an order of spins or orbitals brings, so the crystal may be unstable against one.", "The hull is built from a list of measured and predicted phases of these elements, in the same method. Most of those were relaxed by a learned potential and then loosely by DFT, which in a few left the potential's cell as it was.", "In our tests the cohesive energies of 22 transition metals missed by 0.4 eV per atom on average, and a compound carries its elements' errors in proportion.", "The states at the Fermi level are averaged over about 0.1 eV.", "A label such as Be1 counts that element's sites, in the structure's order.", "The formation energy is relative to bcc Nb and hcp Be.", "Our list of phases has no other structure of this formula, so none was compared."], "values": {"formation_energy_eV_per_atom": -0.212, "energy_above_hull_meV_per_atom": 0, "cohesive_energy_eV_per_atom": 4.29, "band_gap_eV": 0.0, "states_at_fermi_level_per_eV_per_atom": 0.2, "unenhanced_sommerfeld_coefficient_mJ_per_K2_per_mol_of_atoms": 0.48, "density_g_per_cm3": 3.35, "volume_Å3_per_atom": 8.85, "magnetic_order": "none", "dimensions_of_bonding": 3, "is_polar": false, "nearest_neighbours_Å": {"Be–Be": 2.11, "Nb–Be": 2.59}, "neighbours": {"Nb": "19 Be at 2.59 to 2.82 Å and 1 Nb at 3.43 Å", "Be1": "13 Be at 2.12 to 2.41 Å and 1 Nb at 2.59 Å", "Be2": "10 Be (4 at 2.11, 4 at 2.15 and 2 at 2.25 Å) and 2 Nb at 2.82 Å [icosahedron]", "Be3": "10 Be at 2.11 to 2.41 Å and 2 Nb at 2.61 Å [distorted icosahedron]", "Be4": "9 Be at 2.11 to 2.32 Å and 3 Nb (1 at 2.63, 1 at 2.77 and 1 at 2.78 Å) [distorted icosahedron]"}, "lowest_mixture_of_other_formulas": [{"formula": "NbBe12", "space_group": "I4/mmm", "share_of_atoms": 0.684, "formation_energy_eV_per_atom": -0.161, "structure_is_from": "the Materials Project"}, {"formula": "NbBe5", "space_group": "P6/mmm", "share_of_atoms": 0.316, "formation_energy_eV_per_atom": -0.214, "structure_is_from": "OQMD"}], "energy_above_that_mixture_meV_per_atom": -34}, "measured": ["Measured: band gap 0 eV (rhombohedral, a metal, no gap).", "Measured: density 3.2 g/cm³.", "Measured: density 3.28 g/cm³ (hexagonal, theoretical density).", "Measured: density 3.28 g/cm³ (powder, pycnometry)."], "structure": {"cell": {"a": 7.368, "c": 10.727}, "sites": [["Nb", "6c", 0, 0, 0.34], ["Be", "6c", 0, 0, 0.0989], ["Be", "9d", 0.5, 0, 0.5], ["Be", "18f", 0.2943, 0, 0], ["Be", "18h", 0.1641, 0.8359, 0.489]], "relaxed_in": "r²SCAN", "before_relaxation": {"source": "a calculated one from the Materials Project", "space_group": "R-3m", "cell": {"a": 7.381, "c": 10.745}, "sites": [["Nb", "6c", 0, 0, 0.3396], ["Be", "6c", 0, 0, 0.0988], ["Be", "9d", 0.5, 0, 0.5], ["Be", "18f", 0.2947, 0, 0], ["Be", "18h", 0.164, 0.836, 0.4889]]}}, "notes_on_the_results": {"notes": ["The relaxed crystal is itself among the listed phases, one from the Materials Project, and the Materials Project or the COD lists a sample in its space group.", "No lower state came from starting with parallel or opposed spins.", "Its electrons could fill whole bands, but these overlap the next by at least 1.61 eV."]}, "run_times": {"relaxation_and_ground_state": ["r²SCAN single point, 6 runs (19 atoms): from 7 s (200 k-points, light settings) to 15 s (200 k-points, spin-polarised, light settings) on 4 vCPUs (AMD EPYC), summing to 56 s.", "r²SCAN single point, 5 runs: from 7 s (19 atoms, 9×9×9 k-mesh) to 13 s (38 atoms, 128 k-points, spin-polarised, light settings) on 16 vCPUs, summing to 45 s.", "r²SCAN relaxation (19 atoms, 256 k-points, 5 steps): 7 s on 16 vCPUs (AMD EPYC).", "r²SCAN single point with band energies (19 atoms, 7×7×7 k-mesh, bands at 155 k-points): 7 s on 16 vCPUs (AMD EPYC).", "Together these used 19 vCPU-minutes."]}}